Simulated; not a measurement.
{"formula": "Co2SbTe", "space_group": "P-6m2", "property": "magnetic moments under pressure", "method": {"name": "r²SCAN, from cells of slightly less and more volume with the shape and atoms relaxed, at 0 K", "program": "dft", "known_error": "In our tests of r²SCAN on three strongly magnetic metals, the net moment's fall with pressure was within 12% of the measured one in two of them, but three times too small in YFe₂, and in 29 crystals whose d ln m/d ln V was 1 or more, another meta-GGA found no magnetic order in half, and typically differed by a factor of two in the rest."}, "notes": ["The values leave out spin–orbit coupling.", "The remaining notes are on the crystal's structure and ground state.", "r²SCAN can give a metal moments that are too large, or that the real one lacks, and can choose the wrong order.", "r²SCAN puts the magnetic metals Cr, Fe and Co too low in energy beside many of their compounds, so this crystal's energy above the hull may be too high."], "structure": {"cell": {"a": 4.084, "c": 5.059}, "sites": [["Co", "2g", 0, 0, 0.2424], ["Sb", "1c", "1/3", "2/3", 0], ["Te", "1f", "2/3", "1/3", 0.5]], "relaxed_in": "r²SCAN", "starting_structure": "a calculated one from the Materials Project"}, "values": {"log_moment_slope_with_log_volume": 1.3, "hydrostatic_bulk_modulus_GPa": 86.2}, "ground_state": {"method": "r²SCAN", "program": "dft", "energy_above_hull_meV_per_atom": 114, "magnetic_order": "ferromagnetic"}, "notes_on_the_results": {"notes": ["With 2% less and more volume (steps of 0.02 in ln V), and the shape and atoms relaxed, in the same magnetic order, the pressure changes by +1.82 and −1.63 GPa, which is a bulk modulus of 86.2 GPa. Each 1% of volume changes a by 0.36% and c by 0.29%.", "The integral of the spin density's size, which is 0.85 μB per atom, changes by −2.58% when squeezed and by +2.61% when stretched, so d ln m/d ln V is 1.30. The net moment changes by −0.041 and +0.060 μB per formula unit."]}, "run_times": {"this_property": ["r²SCAN relaxation in a fixed cell, 7 runs (4 atoms, 3,328 k-points, spin-polarised): from 17 s (1 step) to 36 s (3 steps) on 16 vCPUs (Intel Xeon), summing to 3.4 min."]}}